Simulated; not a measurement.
{"formula": "RbAg2SbS4", "space_group": "P3_221", "property": "relaxed structure and ground state", "method": {"name": "MS2", "program": "VASP 6.6.1", "in_general": "The crystal is relaxed with density functional theory in VASP, a plane-wave PAW code, using MS2, a meta-GGA functional, with spin. DFT starts from a learned potential's guess (PET-MAD or PET-OMat) where that lies near the starting structure, and from the starting structure too where the guess goes far. A few collinear magnetic orders are tried wherever a moment survives, and the relaxation keeps the starting symmetry unless such an order lowers it. All this is at 0 K, for perfectly ordered crystals, without zero-point energy, spin–orbit coupling, a Hubbard U or long-range dispersion forces. VASP gives the energies, forces and stresses, and our own optimiser moves the atoms and the cell, with the stress corrected for the finite cutoff. In our tests, runs on one structure settled in states up to 0.17 eV per atom apart, and volumes were up to 8% too small."}, "caution": "Some of these results are doubtful; see the notes after them.", "values": {"volume_Å3_per_atom": 26.77, "density_g_per_cm3": 4.27, "formation_energy_eV_per_atom": -0.397, "band_gap_eV": 0.95, "least_direct_gap_eV": 1.07, "magnetic_order": "none"}, "structure": {"cell": {"a": 6.656, "c": 16.75}, "sites": [["Rb", "3a", 0.4437, 0, "2/3"], ["Ag", "6c", 0.0953, 0.3994, 0.5714], ["Sb", "3b", 0.2802, 0, "1/6"], ["S", "6c", 0.0227, 0.498, 0.9474], ["S", "6c", 0.0937, 0.7613, 0.5061]], "relaxed_in": "MS2", "starting_structure": "a measured one from the Crystallography Open Database", "before_relaxation": {"space_group": "P3_221", "cell": {"a": 6.63, "c": 16.7}, "sites": [["Rb", "3a", 0.443, 0, "2/3"], ["Ag", "6c", 0.0979, 0.3807, 0.5705], ["Sb", "3b", 0.2782, 0, "1/6"], ["S", "6c", 0.0198, 0.4934, 0.9467], ["S", "6c", 0.0924, 0.7598, 0.5079]]}}, "measured": ["Measured at an unlisted temperature: a = 6.630 Å and c = 16.700 Å (Schimek et al., Journal of Solid State Chemistry, 1996; COD 1509707). The relaxed volume is 1.1% larger. In the measured cell, the relaxed fractional coordinates put every atom within 0.14 Å of its measured place."], "notes_on_the_results": {"notes": ["Relaxed RbAg₂SbS₄: space group P3_221, 24 atoms in the primitive cell, 26.77 Å³ per atom, 4.27 g/cm³", "Neighbours: Rb has 8 S at 3.39 to 3.49 Å. Ag has 4 S (2 at 2.50, 1 at 2.65 and 1 at 2.72 Å) [AgS₄, with angles of 92 to 142°]. Sb has 4 S at 2.36 Å [SbS₄ tetrahedron]. S1 has 1 Sb at 2.36 Å, 2 Ag at 2.50 and 2.72 Å and 2 Rb at 3.43 and 3.49 Å. S2 has 1 Sb at 2.36 Å, 2 Ag at 2.50 and 2.65 Å and 2 Rb at 3.39 and 3.45 Å. The shortest Ag–Sb distance is 3.79 Å and Rb–Ag 3.83 Å.", "DFT ends in this structure both from the starting structure and from a learned potential's guess.", "Formation energy: −0.397 eV per atom, from bcc Rb (space group Im-3m), fcc Ag (space group Fm-3m), rhombohedral Sb (space group R-3m) and orthorhombic S₈ (space group Fddd).", "Magnetism: no moments survive from a start with parallel spins.", "Band gap (MS2): 0.95 eV, indirect, from A to Γ. At their nearest, the two edges' k-points lie 0.19 Å⁻¹ apart. The least direct gap is 1.07 eV, at a point near k = (0, 0, 0.11). Here k is in the reciprocal axes of the conventional cell.", "With the PAW file Sb_sv_GW, MS2's forces can be rough on this run's grid, so the atoms' positions and the cell may be slightly off, and with them the gap and its edges' k-points."], "on_the_method": {"caveats": ["With the PAW file Sb_sv_GW, MS2's forces can be rough on this run's grid, so the atoms' positions and the cell may be slightly off, and with them the gap and its edges' k-points."]}}, "run_times": {"this_calculation": ["VASP, MS2 single point, 2 runs (24 atoms, 9 k-points, spin-polarised, light settings): 8.4 to 10 min each on 4 vCPUs.", "VASP, MS2 single point (24 atoms, 50 k-points): 12 min on 16 vCPUs (AMD EPYC).", "The learned potential PET-OMat, finite-difference Hessian to precondition DFT's relaxation, 2 runs (24 atoms): 14 to 17 s each on 4 vCPUs (AMD EPYC).", "VASP, MS2 relaxation, 2 runs (24 atoms, 9 k-points): 12 min (5 steps) and 31 min (8 steps) on 16 vCPUs.", "VASP, MS2 single point with band energies (24 atoms, 50 k-points, bands at 78 k-points): 35 min on 16 vCPUs (AMD EPYC).", "Together these used 25 vCPU-hours."]}}